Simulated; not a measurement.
{"formula": "Zr4Rh7Ga6", "space_group": "Im-3m", "property": "Bader charges", "method": {"name": "r²SCAN, with Bader's analysis of the density", "program": "our DFT code", "known_error": "In our tests on over 100 crystals, our DFT code's and VASP's mean charges of an element differed by 0.01 e in the median, and by about 0.3 e at most, in perchlorates, where our DFT code's match a calculation with all the electrons."}, "notes": ["Sites are numbered by element in the order of the structure's list, and are given only where an element's atoms differ by 0.05 e or more.", "A Bader charge is not an oxidation state: in a salt it's usually smaller, and in an alloy it also counts how the atoms share the space.", "Our own script averages the atoms' charges, and gives any maximum of the density on a bond between two like atoms of a non-metal or metalloid to those atoms.", "Electrons between the atoms, as in an electride, count as an atom's unless the density has a maximum there."], "structure": {"cell": {"a": 8.161}, "sites": [["Zr", "8c", 0.25, 0.25, 0.25], ["Rh", "2a", 0, 0, 0], ["Rh", "12d", 0.25, 0, 0.5], ["Ga", "12e", 0.3121, 0, 0]], "relaxed_in": "r²SCAN", "starting_structure": "a calculated one from the Alexandria database"}, "values": {"mean_charges_e": {"Zr": 1.75, "Rh": -0.99, "Ga": -0.01}, "charges_of_unlike_sites_e": {"Rh1": -1.05, "Rh2": -0.98}, "mean_basin_volumes_Å3": {"Zr": 13.6, "Rh": 18.6, "Ga": 14.6}}, "ground_state": {"method": "r²SCAN", "program": "our DFT code", "energy_above_hull_meV_per_atom": 60, "magnetic_order": "none"}, "run_times": {"this_property": ["Our DFT code, r²SCAN single point with Bader charges (17 atoms, 7×7×7 k-mesh): 57 s on 4 vCPUs (Intel Xeon)."]}}